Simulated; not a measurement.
{"formula": "Ag2CdSiTe2Se2", "space_group": "C2", "property": "lattice thermal conductivity", "of": {"temperature_K": 300}, "method": {"name": "the phonons' Boltzmann equation with three-phonon, four-phonon and isotope scattering, and wave-like tunnelling between branches, on forces from r²SCAN+rVV10", "program": "The DFT code, phono3py 4.13 and FourPhonon 1.3, with our own scripts for the force constants", "known_error": "In our tests near 300 K, some in PBEsol, crystals that were too anharmonic for this method or had imaginary modes came out at 0.3 to 4 times the measured value."}, "notes": ["Te and Se are ordered here on sites with like surroundings, over which a real sample may mix them at random. The conductivity is the ordered model's. Scattering by disorder is left out, so the disordered alloy's may be several times lower, above all where it mixes unlike masses.", "Wavevectors q are in the reciprocal axes of the conventional cell.", "The values leave out spin–orbit coupling.", "The remaining notes are on the crystal's structure and ground state.", "r²SCAN+rVV10 puts Cu's and Ag's filled d levels too high, so such a compound's gap is typically 0.6 to 1.1 eV too narrow, and can close.", "With spin–orbit coupling a gap in r²SCAN+rVV10 is usually too narrow, so it needn't be nearer the real one than the gap without."], "caution": "Some of these results are doubtful; see the notes after them.", "structure": {"cell": {"a": 13.541, "b": 6.044, "c": 6.004, "beta": 114.75}, "sites": [["Ag", "4c", 0.2487, 0, 0.2842], ["Cd", "2a", 0, 0.533, 0], ["Si", "2b", 0, 0.051, 0.5], ["Te", "4c", 0.1277, 0.8039, 0.8387], ["Se", "4c", 0.1102, 0.253, 0.3738]], "relaxed_in": "r²SCAN+rVV10", "starting_structure": "a calculated one from the Open Quantum Materials Database"}, "values": {"conductivity_W_per_m_K": null}, "ground_state": {"method": "r²SCAN+rVV10", "program": "dft", "energy_above_hull_meV_per_atom": 60, "magnetic_order": "none"}, "notes_on_the_results": {"notes": ["The conductivity isn't settled, since at 300 K the calculated widths of its phonons are on average 8.4% of their frequencies, and we trust this perturbation theory only up to 8%. The fitted force constants give no imaginary phonon.", "The solution itself came to 0.40 W/(m K), as a mean over directions. That and the figures below may be far off, and count as no values. In our tests, crystals that were too anharmonic mostly came out at 0.4 to 0.9 times their measured conductivities, but CuI at 4 times. The force constants were fitted to the forces in 178 randomly displaced supercells, with Born charges found by perturbation theory with r²SCAN.", "By direction, the solution came to 0.36 W/(m K) along a, 0.41 along b and 0.43 along c, and its principal values are 0.35, 0.41 and 0.43. The lowest lies 6° from the normal to b and c.", "The heat capacity is 1.41 MJ/(m³ K). In displacements as large as classical thermal motion's, the cubic forces are 23% of the harmonic ones. The strongest bonds set that figure, which says little of a loosely held atom. Over all the modes, most of which carry little heat, the phonons' widths are on average 8.4% of their frequencies. Four-phonon collisions make 35% of the scattering of those that carry the heat.", "Half of the heat is carried by phonons below 23 cm⁻¹, and nine tenths below 82, in a spectrum that reaches 411 and whose widest gap runs from 189 to 337. Half is carried by free paths of over 3.9 nm, in modes that hold 1.1% of the heat capacity. Half is carried by phonons that are faster than 1.2 km/s, and half by those that live longer than 3.6 ps. These medians follow whichever modes still carry the heat, so more scattering can raise them.", "By frequency, in steps of 20 cm⁻¹ from zero, the shares of the heat are 47, 20, 12, 11, 5 and 2%, with 4% above 120. By branch, counted from the lowest at each wavevector, the first 6 carry 20, 26, 14, 3, 5 and 6%, and the other 18 together 26%.", "These are the 8 modes with the largest shares of the heat on this mesh of 1,210 wavevectors, each with its number of equivalent wavevectors, its frequency, speed and lifetime, and their joint share: branch 3 at q = (0, 0, 1/11), ×2, 19 cm⁻¹, 3.1 km/s, 20 ps, 4.0%; branch 3 at q = (1/5, 0, 0), ×2, 17 cm⁻¹, 2.9 km/s, 15 ps, 2.4%; branch 2 at q = (0, 1/11, 1/11), ×4, 12 cm⁻¹, 2.0 km/s, 16 ps, 2.3%; branch 1 at q = (0, 1/11, 1/11), ×4, 9 cm⁻¹, 1.2 km/s, 46 ps, 2.2%; branch 1 at q = (0, 0, 1/11), ×2, 6 cm⁻¹, 1.6 km/s, 41 ps, 2.1%; branch 2 at q = (0, 1/11, 0), ×2, 9 cm⁻¹, 1.8 km/s, 32 ps, 2.0%; branch 2 at q = (0, 0, 1/11), ×2, 10 cm⁻¹, 1.6 km/s, 32 ps, 1.9%; branch 1 at q = (1/5, 1/11, 0), ×4, 9 cm⁻¹, 1.1 km/s, 42 ps, 1.9%. The modes nearest Γ also stand for the longer waves that the mesh misses, so their shares, and those of the lowest frequencies, depend on the mesh. The four-phonon rates are sampled at random, so the lifetime and share of a mode that is scattered mostly that way can be far off.", "It would be 48% higher without four-phonon scattering, 1% higher with one isotope of each element, and the same by relaxation times, which treat every collision as resisting the flow. Tunnelling between modes gives 32% of it, or 0.13 W/(m K), which is left out of the shares of the heat above. Our own correction for the longest sound waves, which phono3py's mesh samples poorly, gives 9% of the conductivity. In grains of 100 nm, whose walls scatter every phonon, it is 0.36 W/(m K), or 90% as much. Of the heat in those grains, tunnelling aside, half is carried below 28 cm⁻¹ and nine tenths below 85, and the lowest three branches carry 53%. With the bulk crystal's tunnelling, the conductivity within such a grain is 0.32 W/(m K) along a, 0.38 along b and 0.38 along c. Tunnelling isn't calculated again for the mean values without four-phonon scattering, with one isotope of each element and in grains, but is held at 0.13 W/(m K).", "By the fitted force constants, the lowest optical mode at Γ is 25 cm⁻¹, with 33% of its kinetic energy on Ag, 30% on Cd, 25% on Te and 12% on Se; and the lowest mode of the waves that double the cell, at q = (1, 0, 1/2), is 14 cm⁻¹, with 48% of its kinetic energy on Ag, 31% on Te and 15% on Cd. Under 40 cm⁻¹ the fit can be off by tens of cm⁻¹, and can hide a weak instability.", "At 300 K its phonons are strongly damped. Heat then also shifts their frequencies, which is left out, and can change the value by a third or more.", "A separate calculation of its harmonic spectrum, by frozen waves, found no imaginary mode at its own wavevectors."]}, "run_times": {"this_property": ["Drawing of randomly displaced supercells: 2 s on 4 vCPUs (Intel Xeon).", "r²SCAN+rVV10 single point, 182 runs: from 16 s (32 atoms, 2×2×2 k-mesh) to 2.2 min (32 atoms, 9 k-points) on 4 vCPUs, summing to 2.0 h.", "r²SCAN DFPT permittivity and Born charges with their ground state (8 atoms, 96 k-points, 320-point k-mesh for the density and further k-points of its own for the field's response): 3.1 min on 4 vCPUs (AMD EPYC 9R05).", "phono3py and FourPhonon, phonon Boltzmann transport with three-phonon scattering and randomly sampled four-phonon processes, after a fit of force constants to given forces (8 atoms, 1,210 three-phonon q-points): 4.8 min on 16 vCPUs (Intel Xeon).", "Together these used 9.3 vCPU-hours."]}}